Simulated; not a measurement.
{"formula": "Ta6Fe16Si7", "space_group": "Fm-3m", "property": "magnetic moments under pressure", "method": {"name": "r²SCAN, from cells of slightly less and more volume with the shape and atoms relaxed, at 0 K", "program": "dft", "known_error": "In our tests of r²SCAN on three strongly magnetic metals, the net moment's fall with pressure was within 12% of the measured one in two of them, but three times too small in YFe₂, and in 29 crystals whose d ln m/d ln V was 1 or more, another meta-GGA found no magnetic order in half, and typically differed by a factor of two in the rest."}, "notes": ["The values leave out spin–orbit coupling.", "The remaining notes are on the crystal's structure and ground state.", "r²SCAN puts the magnetic metals Cr, Fe and Co too low in energy beside many of their compounds, so one that has been made can seem unstable, most of all where that element is among its competing phases.", "r²SCAN can give a metal moments that are too large, or that the real one lacks, and can choose the wrong order."], "caution": "The crystal's structure or ground state is in some doubt; see the notes after the results.", "values": {"log_moment_slope_with_log_volume": 1.64, "hydrostatic_bulk_modulus_GPa": 191}, "structure": {"cell": {"a": 11.327}, "sites": [["Ta", "24e", 0.3031, 0, 0], ["Fe", "32f", 0.1191, 0.1191, 0.1191], ["Fe", "32f", 0.329, 0.329, 0.329], ["Si", "4a", 0, 0, 0], ["Si", "24d", 0, 0.25, 0.25]], "relaxed_in": "r²SCAN", "starting_structure": "a calculated one from the Materials Project"}, "ground_state": {"method": "r²SCAN", "program": "dft", "energy_above_hull_meV_per_atom": 54, "magnetic_order": "antiferromagnetic"}, "notes_on_the_results": {"notes": ["With 2% less and more volume (steps of 0.02 in ln V), and the shape and atoms relaxed, in the same magnetic order, the pressure changes by +4.02 and −3.64 GPa, which is a bulk modulus of 191 GPa.", "The integral of the spin density's size, which is 1.39 μB per atom, changes by −3.31% when squeezed and by +3.25% when stretched, so d ln m/d ln V is 1.64.", "The remaining notes are on the crystal's structure and ground state.", "In its magnetic order, a distortion strains the crystal by up to 0.5% and shifts atoms by up to 0.05 Å, which is averaged out in the structure that is given."]}, "run_times": {"this_property": ["r²SCAN relaxation in a fixed cell, 7 runs (58 atoms, 150 k-points, spin-polarised): from 2.9 min (2 steps) to 5.1 min (4 steps) on 16 vCPUs (AMD EPYC), summing to 29 min."]}}